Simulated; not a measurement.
{"formula": "AgGaSiSe4", "space_group": "I-4", "property": "point defect", "of": {"defect": "Al on Si's site"}, "method": {"name": "HSE06 supercell at one k-point, with the atoms held where r²SCAN+rVV10 left them after a search in PBEsol, and corrected for its size", "program": "VASP 6.6.1, with our DFT code for the band gap and the permittivities, and pydefect 0.10.1 for the correction"}, "notes": ["Charges from +1 to −1 were calculated, in a supercell of 56 atoms whose images lie 11.5 Å apart. There, at one mean-value k-point, away from Γ, VASP relaxed seven defect structures with PBEsol, and then, with r²SCAN+rVV10, the best at each charge that the defect held. A relaxation stops, often at its first step in the second functional, once it is predicted to gain under 4 meV more in the first or 8 meV in the second, and that gain is counted. One that runs out of steps may have up to 50 meV left. The size correction (after Kumagai and Oba) uses a static permittivity of 9.3 to 10.0 by axis.", "Only the nearest neighbours are listed, so longer bonds may be left out.", "The remaining notes are on the crystal's structure and ground state.", "r²SCAN+rVV10 puts Cu's and Ag's filled d levels too high, so such a compound's gap is typically 0.6 to 1.1 eV too narrow, and can close."], "caution": "Some of these results are doubtful; see the notes after them.", "structure": {"cell": {"a": 5.749, "c": 10.253}, "sites": [["Ag", "2a", 0, 0, 0], ["Ga", "2c", 0, 0.5, 0.25], ["Si", "2b", 0, 0, 0.5], ["Se", "8g", 0.2146, 0.2336, 0.6346]], "relaxed_in": "r²SCAN+rVV10", "starting_structure": "a guess, made by putting other elements into a structure that a learned potential had relaxed, and scaling its cell"}, "values": {"host_band_gap_eV": 2.64, "stable_charges": [0, -1], "further_charges_may_be_stable": true, "transition_levels": [{"charges": "0/-1", "above_valence_band_eV": null, "below_conduction_band_eV": null}]}, "ground_state": {"method": "r²SCAN+rVV10", "program": "our DFT code", "energy_above_hull_meV_per_atom": 0, "magnetic_order": "none"}, "notes_on_the_results": {"notes": ["VASP then ran HSE06 on two of the defect's structures and on the perfect cell, with the atoms held. Those are the states that were stable in r²SCAN or might become so, and the hybrid hasn't tested any other charge. The valence-band top is the perfect cell's highest level, moved by r²SCAN's step from its k-point to the true top, and the gap of 2.6 eV is HSE06's by our DFT code.", "As the Fermi level rises through the gap, the defect's charge goes from 0 to −1. (0/−1) isn't settled: at a charge of 0, the search for a trapped hole found only one that has at most a quarter of its orbital on any one atom, and whose depth this method can't give. It isn't known whether the defect can turn positive.", "Counting from the valence-band top, the study from r²SCAN+rVV10's energies, in the same gap, has (0/−1) not settled.", "At a charge of −1, it has 4 Se at 2.37 Å, where Si had 4 Se at 2.29 Å.", "In HSE06 some of the charge is in a band at a charge of 0, so that state is left out.", "These further numbers aren't settled. A state at a charge of 0 isn't counted, since some of the charge is in a band. If it is counted, then by HSE06's own states, at 0 and −1, (0/−1) lies 0.24 eV above the valence-band top. The energy of a hole in a wide orbital depends on the cell. At its one k-point, the perfect crystal's highest filled level lies 0.07 eV below the valence-band top, and the hole gains up to 0.10 eV by exchange with itself.", "HSE06 often makes so wide a gap too narrow, by a few tenths of an eV or, in the widest, by over 2 eV, so levels may lie further from one edge or both than is given, and one just inside the true gap may be missed."], "on_the_method": {"known_error": "Only two deep acceptors' levels were checked, which were 0.06 and 0.13 eV deeper than measured."}}, "run_times": {"this_property": ["Our DFT code, r²SCAN single point, 2 runs (7 atoms): 9 s (4×4×4 k-mesh) and 13 s (245 k-points) on 4 vCPUs (AMD EPYC).", "Our DFT code, r²SCAN single point with band energies, 2 runs (7 atoms, 4×4×4 k-mesh): 8 s (bands at 13 k-points) and 14 s (bands at 63 k-points) on 4 vCPUs (AMD EPYC).", "Our DFT code, HSE06 single point with band energies (7 atoms, 4×4×4 k-mesh, bands at 3 k-points): 2.2 min on 16 vCPUs (Intel Xeon).", "Our DFT code, r²SCAN single point with band energies (7 atoms, 5×5×5 k-mesh, bands at 4 k-points): 14 s on 4 vCPUs (Intel Xeon).", "Our DFT code, r²SCAN DFPT Γ-point phonons, permittivity and Born charges with their ground state (7 atoms, 5×5×5 k-mesh, further k-points of its own for the field's response): 51 s on 16 vCPUs (Intel Xeon).", "pydefect, finite-size charge corrections, 10 runs: 2 to 3 s each on 4 vCPUs, summing to 24 s.", "Its runs, timed or not, include those on the perfect crystal, and the semilocal search for the defect's structures."]}}